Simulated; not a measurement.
{"formula": "Ag2SnTeSe2", "space_group": "Cmc2_1", "property": "surface energy and band edges", "of": {"face": "(1 0 0)", "termination": "AgSe, with SnTe at 2.18 Å beneath it as cut"}, "method": {"name": "r²SCAN+rVV10 on a slab, with HSE06 for the band edges that are marked so", "program": "dft", "known_error": "In our tests on ten faces, ionisation energies were on average 0.4 eV off in HSE06 and 0.8 in r²SCAN, and up to 1.1 and 1.7 too low (MgO), and seven faces' affinities 0.3 and 0.4 eV off on average, and up to 0.9 and 1.2; the surface energy is untested."}, "notes": ["The cut breaks 7.3 Ag–Se (2.64 Å) bonds per nm², for the two new faces together.", "The slab is bare and stoichiometric. A learned potential (PET-OMat) chose its cut and starting positions, from which r²SCAN+rVV10 relaxed it, with its middle held. A reconstruction may have been missed.", "The remaining notes are on the crystal's structure and ground state.", "The ground state's two gaps alone don't show whether spin–orbit coupling has inverted the bands.", "r²SCAN+rVV10 puts Cu's and Ag's filled d levels too high, so such a compound's gap is typically 0.6 to 1.1 eV too narrow, and can close."], "caution": "Some of these results are doubtful; see the notes after them.", "structure": {"cell": {"a": 12.781, "b": 7.557, "c": 7.246}, "sites": [["Ag", "8b", 0.1724, 0.1549, 0], ["Sn", "4a", 0, 0.3161, 0.4534], ["Te", "4a", 0, 0.3271, 0.8446], ["Se", "8b", 0.1682, 0.1672, 0.3611]], "relaxed_in": "r²SCAN+rVV10", "starting_structure": "a calculated one from the Alexandria database", "slab": {"atoms": 36, "thickness_A": 19.2, "surface_cell": {"a": 7.25, "b": 7.56, "gamma": 90.0}}}, "values": {"surface_energy_J_per_m2": 0.29, "ionisation_energy_eV": 5.24, "electron_affinity_eV": 4.99, "ionisation_energy_hse06_eV": 5.55, "electron_affinity_hse06_eV": 4.8, "gap_at_face_eV": 0.24, "tensile_surface_stress_averaged_over_directions_N_per_m": -0.2, "outer_atoms_move_out_from_slab_middle_A": {"Se": 0.05, "Ag": -0.62}}, "ground_state": {"method": "r²SCAN+rVV10", "program": "dft", "energy_above_hull_meV_per_atom": 61, "magnetic_order": "none"}, "notes_on_the_results": {"notes": ["The values leave out spin–orbit coupling, which takes the crystal's gap from 0.24 to 0.15 eV, and can move both band edges. If it inverts the bands, the real face may have states that cross the gap."]}, "run_times": {"this_property": ["The learned potential PET-OMat, first guess at the structure, which DFT may not use (12 atoms): 7 s on 4 vCPUs (AMD EPYC).", "The learned potential PET-OMat, screening and relaxations of candidate slabs, 4 runs (at most 128 atoms): from 62 s (1 face) to 3.9 min (12 faces) on 16 vCPUs, summing to 7.4 min.", "r²SCAN+rVV10 relaxation in a fixed cell, 6 runs (12 k-points, cell with vacuum): from 36 s (24 atoms, 7 steps) to 71 s (36 atoms, 8 steps) on 16 vCPUs (AMD EPYC), summing to 5.0 min.", "r²SCAN+rVV10 single point, 12 runs: from 14 s (24 atoms, 9 k-points, cell with vacuum) to 2.3 min (36 atoms, 64 k-points, cell with vacuum) on 16 vCPUs (AMD EPYC), summing to 8.4 min.", "r²SCAN+rVV10 single point, 3 runs: from 27 s (24 atoms, 9 k-points, cell with vacuum) to 42 s (12 atoms, 80 k-points) on 4 vCPUs, summing to 1.7 min.", "r²SCAN+rVV10 single point, 4 runs: from 37 s (12 atoms, 96 k-points) to 1.8 min (36 atoms, 12 k-points, cell with vacuum) on 4 vCPUs (Intel Xeon), summing to 4.1 min.", "r²SCAN+rVV10 single point with band energies, 3 runs (36 atoms, 16 k-points, bands at 16 k-points, cell with vacuum): 56 to 70 s each on 16 vCPUs (AMD EPYC), summing to 3.0 min.", "r²SCAN+rVV10 single point with band energies, 2 runs (12 atoms, bands at 1 k-point): 40 s (60 k-points) and 40 s (64 k-points) on 4 vCPUs (Intel Xeon).", "HSE06 single point with band energies, 2 runs (12 atoms, 60 k-points): 60 s (bands at 2 k-points) and 98 s (bands at 5 k-points) on 16 vCPUs (AMD EPYC).", "HSE06 single point (12 atoms, 60 k-points): 1.8 min on 16 vCPUs (AMD EPYC).", "HSE06 single point, 3 runs (24 atoms, 9 k-points, cell with vacuum): 96 to 98 s each on 16 vCPUs (AMD EPYC), summing to 4.9 min.", "r²SCAN+rVV10 relaxation in a fixed cell (36 atoms, 8 k-points, cell with vacuum, 7 steps): 4.0 min on 4 vCPUs (Intel Xeon 6975P-C).", "Together these used 9.6 vCPU-hours.", "These runs were for 6 cuts of its faces together."]}}